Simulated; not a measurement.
{"formula": "CdC6O4Cl2·3H2O", "space_group": "C2/c", "property": "orbital make-up of the electronic states", "method": {"name": "r²SCAN+rVV10, with Löwdin's projections of the states", "program": "our DFT code", "known_error": "In our tests on 61 crystals, our DFT code and VASP agreed within 0.05 eV on a centre and 1 point on a share nine times in ten, but another choice of orbitals often changes a share by 10 to 60% of itself, and typically moves a centre by 0.1 eV, or by 0.3 for an early metal's d and 0.7 for a metal's p."}, "notes": ["Our DFT code projects the states on free atoms' orbitals, made orthogonal by Löwdin's method, and our own script averages over energy, so counts and shares are approximate.", "A shell's centre is the mean energy of the middle 80% of its filled states, over all its element's atoms, and its marks are the means around their 10% and 90% points. Its count includes its share of the bonds, so a formally empty shell has one too.", "What a shell has below the lowest energy that is counted, as in the 2s bands of N, O and F, is left out, so its count can be short.", "In our tests against measurement (in arXiv:1505.05245 and arXiv:2007.11150), r²SCAN put the d states of Zn and Cd 1.6 to 3.2 eV too high.", "Energies are from the valence-band top, and states are counted down to −12 eV, or −17 for Cd 4d. A shell may have gaps between its marks, so its centre is a mean and needn't be a level. Weight in a distant band can pull a mark far out, and the centre too.", "The shares of the highest filled and the lowest empty state are means over any states that are degenerate with them. Those within 0.3 eV can differ, since a flatter band nearby can outweigh that state.", "The rest of the states lies in shells that aren't named, such as most elements' outer s, or in no orbital, as between the atoms. Most metals' empty p shells aren't projected on, so their neighbours' counts and shares take in part of that weight.", "The remaining notes are on the crystal's structure and ground state.", "The gap of an oxide of Zn, Cd, In or tetravalent Sn in r²SCAN+rVV10 is often half the real one."], "structure": {"cell": {"a": 4.727, "b": 14.462, "c": 14.026, "beta": 91.37}, "sites": [["Cd", "4e", 0, 0.1089, 0.25], ["H", "8f", 0.1244, 0.2004, 0.7896], ["H", "8f", 0.1015, 0.4981, 0.8552], ["H", "8f", 0.1839, 0.0706, 0.6929], ["C", "8f", 0.0369, 0.3197, 0.4813], ["C", "8f", 0.0624, 0.2462, 0.4178], ["C", "8f", 0.2006, 0.325, 0.5655], ["O", "4e", 0, 0.8386, 0.25], ["O", "8f", 0.0995, 0.2331, 0.1533], ["O", "8f", 0.1644, 0.3837, 0.6298], ["O", "8f", 0.2155, -0.0065, 0.173], ["Cl", "8f", 0.2239, 0.4014, 0.0405]], "relaxed_in": "r²SCAN+rVV10", "starting_structure": "a measured one from the Crystallography Open Database"}, "values": {"filled_shells": {"Cd 4d": {"electrons_per_atom": 10.0, "centre_eV": -7.04, "lower_mark_eV": -8.1, "upper_mark_eV": -4.9}, "H 1s": {"electrons_per_atom": 0.4, "centre_eV": -8.38, "lower_mark_eV": -9.2, "upper_mark_eV": -5.1}, "C 2p": {"electrons_per_atom": 2.2, "centre_eV": -5.97, "lower_mark_eV": -9.9, "upper_mark_eV": -1.0}, "O 2p": {"electrons_per_atom": 4.8, "centre_eV": -4.71, "lower_mark_eV": -8.7, "upper_mark_eV": -1.8}, "Cl 3p": {"electrons_per_atom": 5.0, "centre_eV": -3.61, "lower_mark_eV": -6.7, "upper_mark_eV": -1.5}}, "shares_within_0.3_eV_of_the_valence_band_top_percent": {"C 2p": 52, "O 2p": 24, "Cl 3p": 22, "the rest": 2}, "shares_within_0.3_eV_of_the_conduction_band_bottom_percent": {"C 2p": 52, "O 2p": 44, "Cl 3p": 1, "the rest": 3}, "shares_of_the_highest_filled_state_percent": {"C 2p": 54, "O 2p": 24, "Cl 3p": 20, "the rest": 1}, "shares_of_the_lowest_empty_state_percent": {"C 2p": 53, "O 2p": 43, "the rest": 3}}, "ground_state": {"method": "r²SCAN+rVV10", "program": "our DFT code", "energy_above_hull_meV_per_atom": 218, "magnetic_order": "none"}, "notes_on_the_results": {"notes": ["The remaining notes are on the crystal's structure and ground state.", "Its volume ends 5% smaller than in the measured structure from which it began. The calculation leaves out thermal and zero-point expansion."]}, "run_times": {"this_property": ["Our DFT code, r²SCAN+rVV10 single point with density of states (44 atoms, 108 k-points, 676-point k-mesh for the density of states): 96 s on 16 vCPUs (AMD EPYC)."]}}